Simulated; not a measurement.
{"formula": "Sc6ZrSn", "space_group": "P4/mmm", "property": "magnetic moments under pressure", "method": {"name": "r²SCAN, from cells of slightly less and more volume with the shape and atoms relaxed, at 0 K", "program": "dft", "known_error": "In our tests of r²SCAN on three strongly magnetic metals, the net moment's fall with pressure was within 12% of the measured one in two of them, but three times too small in YFe₂, and in 29 crystals whose d ln m/d ln V was 1 or more, another meta-GGA found no magnetic order in half, and typically differed by a factor of two in the rest."}, "notes": ["The values leave out spin–orbit coupling."], "caution": "The crystal's structure or ground state is in some doubt; see the notes after the results.", "values": {"log_moment_slope_with_log_volume": 0.94, "hydrostatic_bulk_modulus_GPa": 62.6}, "structure": {"cell": {"a": 6.537, "c": 4.468}, "sites": [["Sc", "2e", 0, 0.5, 0.5], ["Sc", "4j", 0.2446, 0.2446, 0], ["Zr", "1b", 0, 0, 0.5], ["Sn", "1d", 0.5, 0.5, 0.5]], "relaxed_in": "r²SCAN", "starting_structure": "a calculated one from the Alexandria database"}, "ground_state": {"method": "r²SCAN", "program": "dft", "energy_above_hull_meV_per_atom": 95, "magnetic_order": "antiferromagnetic"}, "notes_on_the_results": {"notes": ["With 2% less and more volume (steps of 0.02 in ln V), and the shape and atoms relaxed, in the same magnetic order, the pressure changes by +1.29 and −1.21 GPa, which is a bulk modulus of 62.6 GPa. Each 1% of volume changes a by 0.32% and c by 0.36%.", "The integral of the spin density's size, which is 0.34 μB per atom, changes by −2.02% when squeezed and by +1.74% when stretched, so d ln m/d ln V is 0.94.", "The remaining notes are on the crystal's structure and ground state.", "DFT often gives a metal weak moments that the real one lacks, so this one's may not be real.", "In its magnetic order, a distortion strains the crystal by up to 2.5% and shifts atoms by up to 0.03 Å, which is averaged out in the structure that is given."]}, "run_times": {"this_property": ["r²SCAN relaxation in a fixed cell, 8 runs (8 atoms, 512 k-points, spin-polarised): from 63 s (1 step) to 2.1 min (3 steps) on 16 vCPUs, summing to 12 min."]}}